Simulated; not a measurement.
{"formula": "KIn2Sn2Cl7", "space_group": "Imm2", "property": "relaxed structure and formation energy", "method": {"name": "r²SCAN+rVV10", "program": "dft"}, "notes": ["A learned potential took the relaxation's first steps, and DFT finished it. No distortion of lower symmetry was looked for, except any that an order of spins or orbitals brings, so the crystal may be unstable against one.", "The values with spin–orbit coupling rest on a further run, with no atom moved. All the others leave it out.", "The hull is built from a list of measured and predicted phases of these elements, in the same method. Most of those were relaxed by a learned potential and then loosely by DFT, which in a few left the potential's cell as it was.", "A label such as Cl1 counts that element's sites, in the structure's order.", "The formation energy is relative to bcc K, fcc In, grey Sn and Cl₂ molecules.", "Our list of phases has no other structure of this formula, so none was compared.", "The gap of a halide in r²SCAN+rVV10 is typically 25 to 35% too narrow, by our tests.", "With spin–orbit coupling a gap in r²SCAN+rVV10 is usually too narrow, so it needn't be nearer the real one than the gap without."], "values": {"formation_energy_eV_per_atom": -1.259, "energy_above_hull_meV_per_atom": 114, "cohesive_energy_eV_per_atom": 3.12, "band_gap_eV": 2.04, "gap_is_direct": false, "least_direct_gap_eV": 2.07, "density_g_per_cm3": 3.22, "volume_Å3_per_atom": 32.44, "magnetic_order": "none", "formation_energy_with_spin_orbit_eV_per_atom": -1.252, "band_gap_with_spin_orbit_eV": 1.91, "least_direct_gap_with_spin_orbit_eV": 1.91, "dimensions_of_bonding": 3, "is_polar": true, "nearest_neighbours_Å": {"Sn–Cl": 2.54, "In–Cl": 2.82, "K–Cl": 3.33}, "neighbours": {"K": "8 Cl (2 at 3.33, 2 at 3.46 and 4 at 3.50 Å)", "In": "4 Cl (1 at 2.82, 2 at 3.04 and 1 at 3.17 Å) and 1 Sn at 3.35 Å [InCl₄, with angles of 80, 91, 116 and 128°; 1 more Cl at 3.43 Å]", "Sn": "5 Cl at 2.54 to 3.03 Å and 1 In at 3.35 Å", "Cl1": "2 Sn at 2.68 Å (148° apart) and 2 K at 3.33 Å", "Cl2": "2 Sn at 2.74 Å (170° apart) and 1 K at 3.46 Å", "Cl3": "3 In (1 at 2.82 and 2 at 3.04 Å) and 1 Sn at 3.03 Å", "Cl4": "1 Sn at 2.54 Å, 1 In at 3.17 Å and 2 K at 3.50 Å"}, "lowest_mixture_of_other_formulas": [{"formula": "InCl3", "space_group": "C2/m", "share_of_atoms": 0.4, "formation_energy_eV_per_atom": -1.461, "structure_is_by_analogy": true}, {"formula": "KInCl3", "space_group": "P-3", "share_of_atoms": 0.333, "formation_energy_eV_per_atom": -1.758, "structure_is_by_analogy": true}, {"formula": "KSn2Cl5", "space_group": "I4/mcm", "share_of_atoms": 0.133, "formation_energy_eV_per_atom": -1.514, "structure_is_from": "the Materials Project"}, {"formula": "Sn", "share_of_atoms": 0.133}], "energy_above_that_mixture_meV_per_atom": 114}, "structure": {"cell": {"a": 5.469, "b": 23.235, "c": 6.128}, "sites": [["K", "2a", 0, 0, 0], ["In", "4d", 0, 0.2908, 0.5311], ["Sn", "4d", 0, 0.3891, 0.93], ["Cl", "2b", 0, 0.5, 0.8115], ["Cl", "4d", 0, 0.1034, 0.4052], ["Cl", "4d", 0, 0.2651, 0.082], ["Cl", "4d", 0, 0.4168, 0.3312]], "relaxed_in": "r²SCAN+rVV10", "before_relaxation": {"source": "a calculated one from the Alexandria database", "space_group": "Imm2", "cell": {"a": 5.526, "b": 24.101, "c": 6.312}, "sites": [["K", "2a", 0, 0, 0], ["In", "4d", 0, 0.2913, 0.4989], ["Sn", "4d", 0, 0.3905, 0.9108], ["Cl", "2b", 0, 0.5, 0.7939], ["Cl", "4d", 0, 0.1036, 0.3596], ["Cl", "4d", 0, 0.2688, 0.0487], ["Cl", "4d", 0, 0.4155, 0.3054]]}}, "notes_on_the_results": {"notes": ["Through its 4 Cl, In shares an edge with 1 Sn, and corners with 6 In (In–Cl–In 101 to 128°) and 2 Sn. Through its 5 Cl, Sn shares an edge with 1 In, and corners with 2 In and 3 Sn (Sn–Cl–Sn 148 to 170°). That count leaves out K.", "No moments survive from a start with parallel spins.", "The band gap is indirect, from the zone-boundary point k = (0.5, 0, 0.5) to a point near k = (0.37, 0, 0.38). At their nearest, the two edges' k-points lie 0.19 Å⁻¹ apart. The least direct gap lies at the zone-boundary point k = (0.5, 0.5, 0.5). Here k is in the reciprocal axes of the conventional cell."], "on_the_method": {"known_error": "On compounds with a large volume per atom in our tests, it missed measured formation enthalpies by 0.06 eV per atom and volumes by 1.7% on average. Its competing phases and elements may have used any of our builds. Put on one zero, their energies agreed within 0.13 meV per atom in nine of ten, but about one magnetic run in fifty ended in another state."}}, "run_times": {"relaxation_and_ground_state": ["The learned potential PET-MAD, first guess at the structure, which DFT may not use (12 atoms): 14 s on 4 vCPUs (AMD EPYC).", "r²SCAN+rVV10 single point, 2 runs (12 atoms): 20 s (24 k-points) and 31 s (25 k-points, spin-polarised) on 4 vCPUs (Intel Xeon).", "r²SCAN+rVV10 relaxation (12 atoms, 25 k-points, 9 steps): 52 s on 4 vCPUs (Intel Xeon).", "r²SCAN+rVV10 relaxation (12 atoms, 144 k-points, 2 steps): 17 s on 16 vCPUs (Intel Xeon).", "r²SCAN+rVV10 single point with band energies, 2 runs (12 atoms, 25 k-points): 9 s (bands at 51 k-points) and 11 s (bands at 31 k-points) on 16 vCPUs (Intel Xeon).", "r²SCAN+rVV10 single point with band energies (12 atoms, 25 k-points, bands at 15 k-points): 22 s on 4 vCPUs (Intel Xeon).", "r²SCAN+rVV10+SOC single point with band energies, 2 runs (12 atoms, 24 k-points): 10 s (bands at 13 k-points) and 50 s (with a search for the band edges over many further k-points) on 16 vCPUs.", "Together these used 35 vCPU-minutes."]}}